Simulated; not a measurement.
{"formula": "Ca2BiGaO6", "space_group": "P2_1/c", "property": "point defect", "of": {"defect": "Cr on Bi's site"}, "method": {"name": "r²SCAN supercell at one k-point, searched from several starting structures in PBEsol, corrected for its size, and set against HSE06's band edges", "program": "VASP 6.6.1, with our DFT code for the band edges and the permittivity, and pydefect 0.10.1 for the correction", "known_error": "Twenty-nine levels of Ti to Cu, nearly all in tetrahedral semiconductors, were 0.2 eV from measured ones on average, but both in gaps of over 3.5 eV were 0.8 too high; formation energies were 0.5 eV off for Schottky and Frenkel pairs, nearly all in halides, and a like calculation of neutral oxygen vacancies was 0.8 eV off."}, "notes": ["Charges from +2 to −3 were calculated, in a supercell of 80 atoms whose images lie 11.0 Å apart. There, at one mean-value k-point, away from Γ, VASP relaxed 27 defect structures with PBEsol, and then, with r²SCAN, the best at each charge that the defect held. A relaxation stops, often at its first step in the second functional, once it is predicted to gain under 4 meV more in the first or 8 meV in the second, and that gain is counted. One that runs out of steps may have up to 50 meV left. The size correction (after Kumagai and Oba) uses a static permittivity of 17 to 24 by axis.", "Only the nearest neighbours are listed, so longer bonds may be left out. In such a compound of Bi, HSE06's gap may be too wide as well as too narrow, and the levels' depths err with it. The edges' error also passes into the formation energies of charged states, and of those with a shallow or localised carrier.", "The remaining notes are on the crystal's structure and ground state.", "The gap in r²SCAN is typically 20 to 30% too narrow, by our tests."], "caution": "Some of these results are doubtful; see the notes after them.", "values": {"host_band_gap_eV": 2.75, "stable_charges": [2, 1, 0, -1], "transition_levels": [{"charges": "+2/+1", "above_valence_band_eV": 1.16, "below_conduction_band_eV": 1.59}, {"charges": "+1/0", "above_valence_band_eV": 1.81, "below_conduction_band_eV": 0.94}, {"charges": "0/-1", "above_valence_band_eV": 2.26, "below_conduction_band_eV": 0.49}], "formation_energy_with_fermi_level_at_valence_band_top_eV": {"+2": -0.94, "+1": 0.22, "0": 2.03, "-1": 4.29, "-2": 7.18}, "formation_energy_with_fermi_level_in_mid_gap_eV": 1.6, "growth_for_these_energies": {"chemical_potentials_from_elements_at_0_K_eV": {"Cr": -7.79, "Bi": -2.96}, "in_equilibrium_with": ["the phases into which the crystal would decompose, in its place", "solid Ca₄Bi₂O₉ (structure by analogy)", "solid Ca₂Bi₂O₇ (structure by analogy)", "solid CaGa₂O₄ from the Materials Project", "solid Bi₂Ga₄O₉ from the Materials Project", "solid CaCrO₄ from the Materials Project"]}, "unpaired_electrons": {"+2": 1, "+1": 0, "0": 1, "-1": 2}, "capture_of_a_carrier": {"charge_before": 2, "captures": "electron", "zero_phonon_line_eV": 1.59, "relaxation_energy_eV": 1.02, "mean_phonon_energy_meV": 50, "huang_rhys_factor": 20.5, "classical_barrier_to_nonradiative_capture_eV": 0.08, "emission_peak_if_radiative_eV": null, "emission_width_at_300_K_eV": null}}, "structure": {"cell": {"a": 5.487, "b": 5.65, "c": 9.539, "beta": 124.71}, "sites": [["Ca", "4e", 0.2663, 0.0554, 0.7512], ["Bi", "2a", 0, 0, 0], ["Ga", "2d", 0.5, 0, 0.5], ["O", "4e", 0.1553, 0.0369, 0.2575], ["O", "4e", 0.2585, 0.6955, 0.0529], ["O", "4e", 0.3626, 0.2083, 0.0536]], "relaxed_in": "r²SCAN", "starting_structure": "a calculated one from the Alexandria database"}, "ground_state": {"method": "r²SCAN", "program": "our DFT code", "energy_above_hull_meV_per_atom": 8, "magnetic_order": "none"}, "notes_on_the_results": {"notes": ["Aligned by the mean electrostatic potential, HSE06's valence-band top lies 0.78 eV below r²SCAN's, and its conduction-band bottom 0.08 eV above r²SCAN's, whose gap is 1.89 eV with the supercell's settings. These values leave out spin–orbit coupling, which widens the ground state's gap by 0.02 eV. Unless it is said below, a deep level stays put while those edges move, so its depth changes by that edge's shift.", "At a charge of +1, it has 6 O at 1.84 to 1.88 Å, where Bi had 6 O at 2.10 Å. At a charge of 0, with one unpaired electron and 81% of the atoms' spin on one Cr, it has 6 O at 1.82 to 1.95 Å, where Bi had 6 O at 2.10 Å. At a charge of +2, with one unpaired electron and 83% of the atoms' spin on two O, it has 6 O at 1.69 to 2.16 Å, where Bi had 6 O at 2.10 Å. At a charge of −1, with two unpaired electrons and 93% of the atoms' spin on one Cr, it has 6 O at 1.92 to 2.00 Å, where Bi had 6 O at 2.10 Å.", "By these energies the crystal can't form from O₂ at 1000 K and 1 bar (−1.10 eV for O), so, of the growths that its competing phases allow, the one that needs the least of that gas is taken, whether or not it is the best. These energies put the crystal 8 meV per atom above its competing phases of other formulas, which is within the functional's error, so it is taken as level with them, which narrows the chemical potentials' range or fixes them.", "At a charge of +2 the defect can capture an electron from the conduction-band bottom, which frees 1.59 eV. The atoms then move, by 3.2 amu^½ Å in mass-weighted distance, and give 1.02 eV to phonons, so the emission peaks at 0.56 eV. Of that relaxation, 0.28 eV is the correction for the cell's size, mostly for the ions' polarisation beyond it. The motion and its forces are only those within the cell. By the forces that set off that motion, the phonons' mean energy is 50 meV, and so the Huang–Rhys factor is 20. That makes the band 0.53 eV wide at half its height in the cold, and 0.62 eV at 300 K. The two states' parabolas cross 0.08 eV up, which is the classical barrier to capture without light. Any error in HSE06's gap passes into these energies. Stiff modes rule the phonons' mean energy, so the Huang–Rhys factor is a lower bound. This isn't the light of a transition within Cr's own d or f shells, which wasn't calculated. By these energies so much of what the capture frees goes to phonons that it would hardly give light, so its peak and width are only for information. In our tests in GaN, this method's emission peaks were 0.15 to 0.9 eV too low.", "At a charge of −1 at least one starting structure didn't settle, or rearranged the whole cell, and is left out. Where Cr has a partly filled d or f shell, its levels are less sure, since r²SCAN misplaces such a shell.", "With the Fermi level less than 0.47 eV above the valence-band top its energy is below zero, so it would form until it had pushed the Fermi level back."]}, "run_times": {"this_property": ["Our DFT code, r²SCAN single point (20 atoms, 36 k-points): 17 s on 4 vCPUs (Intel Xeon).", "Our DFT code, HSE06 single point with band energies (20 atoms, 40 k-points, bands at 3 k-points): 2.1 min on 16 vCPUs (Intel Xeon).", "Our DFT code, r²SCAN single point with band energies (20 atoms, 72 k-points, bands at 4 k-points): 31 s on 4 vCPUs (Intel Xeon).", "Our DFT code, r²SCAN DFPT Γ-point phonons, permittivity and Born charges with their ground state (20 atoms, 75 k-points, further k-points of its own for the field's response): 2.8 min on 16 vCPUs (Intel Xeon).", "pydefect, finite-size charge corrections, 31 runs: 2 to 4 s each on 4 vCPUs, summing to 80 s.", "Its runs, timed or not, include those on the perfect crystal, and any on an element, but not those behind its hull of competing phases."]}}